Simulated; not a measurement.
{"formula": "Y5Co2Zn", "space_group": "I4/mcm", "property": "altermagnetism and spin splitting", "method": {"name": "r²SCAN", "program": "The DFT code and BoltzTraP2 26.3.1", "known_error": "Its classing of a given order agreed with a second analysis for all 137 antiferromagnets in our tests, and r²SCAN overstated the largest splitting by 40% in the one metal that we set against photoemission (Yang et al., arXiv:2405.12575)."}, "notes": ["The remaining notes are on the crystal's structure and ground state.", "r²SCAN puts the magnetic metals Cr, Fe and Co too low in energy beside many of their compounds, so one that has been made can seem unstable, most of all where that element is among its competing phases.", "r²SCAN can give a metal moments that are too large, or that the real one lacks, and can choose the wrong order."], "caution": "Some of these results are doubtful; see the notes after them.", "structure": {"cell": {"a": 7.521, "c": 13.599}, "sites": [["Y", "4c", 0, 0, 0], ["Y", "16l", 0.1696, 0.6696, 0.1397], ["Co", "8h", 0.3937, 0.8937, 0], ["Zn", "4a", 0, 0, 0.25]], "relaxed_in": "r²SCAN", "starting_structure": "a calculated one from the Alexandria database"}, "values": {"is_altermagnet": true, "largest_spin_moment_within_a_sphere_μB": 1.27, "wave_type": "d", "mean_splitting_in_the_top_1_eV_of_filled_states_eV": 0.066, "mean_splitting_in_the_bottom_1_eV_of_empty_states_eV": 0.039, "largest_spin_polarisation_of_a_current_percent": 23, "is_clearly_below_other_sorts_of_order": false, "best_other_order_less_best_altermagnet_meV_per_magnetic_atom": -30}, "ground_state": {"method": "r²SCAN", "program": "dft", "energy_above_hull_meV_per_atom": 50, "magnetic_order": "antiferromagnetic"}, "notes_on_the_results": {"notes": ["These values belong to the calculated collinear order, which may well not be the real one, and another order would have others. With no atom moved, an order that alternates from cell to cell lies 30 meV per Co lower than the order that the search found.", "In the calculated order, spins are parallel out to 2.26 Å, and opposed in all of the Co–Co pairs at 4.34 Å and in none at 6.13 Å. The real crystal's pattern can be another.", "It is an altermagnet, of d-wave type. No translation or inversion takes one spin's atoms to the other's, but a fourfold rotation does. So the two spins' bands are split, with a sign that changes across two surfaces through Γ. Of the orders that were searched, the best that isn't an altermagnet lies within 4 meV per Co of it, which is too close to rank. That compares the best order of each sort on the structure and k-points of the search's rougher runs, and so leaves out what each gains by relaxing. An order that alternates from cell to cell is no altermagnet. For each of the 3 distinct ways to double the cell, the one that is most like this order was also run, with no atom moved from this order's own relaxed structure. The lowest of those, which alternates across the (110) planes, lies 30 meV per Co lower. The energy that is given for the best other order counts the lowest of the doubled cells too.", "The splittings leave out spin–orbit coupling, and are between each band and the same band of the other spin at its k-point. A mean splitting is over a mesh of 251 k-points that is skewed to keep off the planes where symmetry allows no splitting. The largest splitting found in the top 1 eV of the filled states is 0.30 eV, between −0.61 and −0.31 eV from the Fermi level, at a point near k = (0.57, 0.25, 0.15). Bands are paired in order of energy, which understates a splitting where they cross. By BoltzTraP2, at 300 K and with one relaxation time for both spins, a current is polarised by up to 23%, one way along [1 1 0] and the other way along [1 −1 0]. Here k is in the reciprocal axes of the conventional cell.", "The remaining notes are on the crystal's structure and ground state.", "Against the structure on which the magnetic orders were first compared, the lowest one's relaxation strains the crystal by up to 4.6% and shifts atoms by up to 0.15 Å."]}, "run_times": {"this_property": ["r²SCAN single point with band energies (16 atoms, 245 k-points, bands at 125 k-points, spin-polarised): 51 s on 16 vCPUs (AMD EPYC).", "BoltzTraP2, band interpolation and Boltzmann transport for one spin (16 atoms, 13 bands, 110 irreducible k-points): 2 s on 16 vCPUs (AMD EPYC).", "r²SCAN single point, 4 runs (spin-polarised): from 26 s (16 atoms, 128 k-points) to 2.0 min (32 atoms, 64 k-points) on 16 vCPUs (AMD EPYC), summing to 4.0 min.", "Together these used 78 vCPU-minutes."]}}